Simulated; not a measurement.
{"formula": "LaNiOs", "space_group": "Imma", "property": "Bader charges", "method": {"name": "r²SCAN, with Bader's analysis of the density", "program": "our DFT code", "known_error": "In our tests on over 100 crystals, our DFT code's and VASP's mean charges of an element differed by 0.01 e in the median, and by about 0.3 e at most, in perchlorates, where our DFT code's match a calculation with all the electrons."}, "notes": ["A Bader charge is not an oxidation state: in a salt it's usually smaller, and in an alloy it also counts how the atoms share the space.", "Our own script averages the atoms' charges, and gives any maximum of the density on a bond between two like atoms of a non-metal or metalloid to those atoms.", "Electrons between the atoms, as in an electride, count as an atom's unless the density has a maximum there.", "The values leave out spin–orbit coupling."], "caution": "The crystal's structure or ground state is in some doubt; see the notes after the results.", "values": {"mean_charges_e": {"La": 1.29, "Ni": -0.38, "Os": -0.9}, "mean_basin_volumes_Å3": {"La": 19.1, "Ni": 14.3, "Os": 20.2}}, "structure": {"cell": {"a": 5.035, "b": 5.472, "c": 7.792}, "sites": [["La", "4e", 0, 0.25, 0.62], ["Ni", "4a", 0, 0, 0], ["Os", "4c", 0.25, 0.25, 0.25]], "relaxed_in": "r²SCAN", "starting_structure": "a calculated one from the Open Quantum Materials Database"}, "ground_state": {"method": "r²SCAN", "program": "our DFT code", "energy_above_hull_meV_per_atom": 0, "magnetic_order": "ferromagnetic", "kind_of_order_is_decided_in_this_method": false}, "notes_on_the_results": {"notes": ["The remaining notes are on the crystal's structure and ground state.", "The magnetic order is undecided, since the lowest states are too close to rank with confidence. DFT often gives a metal weak moments that the real one lacks, so this one's may not be real."]}, "run_times": {"this_property": ["Our DFT code, r²SCAN single point with Bader charges (6 atoms, 10×10×10 k-mesh, spin-polarised): 57 s on 16 vCPUs (Intel Xeon)."]}}